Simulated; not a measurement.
{"film": "amorphous In–Ga–Zn oxide (In:Ga:Zn = 1:1:4)", "defect": "one added H", "series": "Added H atoms in amorphous In–Ga–Zn oxide (In:Ga:Zn = 1:1:4), from site to site", "method": "Plane-wave PAW DFT in our DFT code, at the one k-point (¼, ¼, ¼) and at the film's own fixed lattice. r²SCAN found the structures, with the middle of a smooth cutoff at 330 eV in the searches and then at 540 eV. HSE06, DD-PBE0 and HISS are single points at those structures, at 510 eV. DD-PBE0 has 1/ε∞ = 0.272 of exact exchange, by the film's calculated ε∞, and HISS is a double range-separated hybrid. An even number of electrons was relaxed without spin, and then tested for a lower magnetic state in r²SCAN, but in the hybrids only at saddles with a narrow gap. \"HSE06, relaxed\" is no single point, but has each structure converged again in HSE06. At each charge DFT relaxed starting structures about the site, and for a full shell that stayed there a learned potential proposed more. The lowest form at the site was taken, which needn't be the lowest in the cell. Where hops were searched, it then settled, step by step, into any lower minimum that it reaches with its electrons kept, either over less than 0.2 eV or, if that minimum is no hop away, by a way no higher than its lowest hop. Values are for the settled form unless they say otherwise. H was searched throughout one sphere, of radius 3.5 Å about an O, so its forms lie at different places. At +1 it's a hydroxyl. At −1 it was searched as H⁻ on metal, and separately as a hydroxyl beside two electrons that metals trap within 4.2 Å of the H, and a level takes the lower of those in each method unless it says otherwise. That second search mostly began by drawing two metals together as the O between them made way. It had no learned potential, hops or settling, so how fast its form arises is unknown, and charge 0 wasn't started from it. A formation energy has the Fermi level at the conduction edge, counts O from ½O₂ and H from ½H₂ at rest, and has Kumagai and Oba's correction for a charge's images. A level (q/q′) is the Fermi level at which those charges tie. Levels are counted from the same method's conduction edge in the perfect cell, with its atoms at rest, so a negative one is in the gap and a positive one in the band. That edge is at Γ, from a 2×2×2 mesh. Electrons that spread over more than a quarter of the atoms are the band's, and give no value. Atoms' shares and charges, lengths and harmonic wavenumbers are r²SCAN's. A free energy adds the ideal gas and three modes for each atom that comes or goes, and no other change in the film's vibrations or edges. To see whether the glass itself had relaxed, each full shell's form was undone, with any missing O put back in the best of up to 25 holes. A form one hop away wasn't, and may include such a gain. It's the end of one of the lowest few hops, and others may end lower. In, Ga and Zn count as bonded to O within 2.65, 2.35 and 2.5 Å, and to H within 2.45, 2.2 and 2.25. A bond to O is broken or made if it passes that by 0.15 Å on both sides. Coordinates are in Å from the O, the vacant site, the H or the middle of two H.", "film's_making": "The film is modelled by 6 cubic, periodic and stoichiometric cells of 156 atoms, with no surface and no hydrogen of their own. A learned potential cooled each from a melt, at 10 K/ps from 1,900 to 700 K, at no pressure. 2 more of this film's cells were dropped for beginning to crystallise. r²SCAN relaxed the cells to zero pressure, though a cube keeps a shear stress of about 1 GPa, and aged them: it put a vacancy (neutral, and +2) or a proton at each O, or a hydride beside each metal atom, relaxed, undid that and relaxed again, and kept any form that was over 0.04 eV lower with no O–O or metal–metal bond. A wider search can still find lower ones. A sputtered or ALD film isn't made so, and its structure may differ.", "known_errors": "At 34 sites r²SCAN's search was repeated with twice the effort and another seed. Of their 60 forms, 49 kept their energy within 0.05 eV. Seven came out lower, by up to 0.4 eV (about 30% of r²SCAN's gap), and four higher, by up to 0.75. Forms in five compositions were relaxed again in cells eight times as large, in r²SCAN at the lower cutoff and with no new search. Some bare vacancies then gave their electrons to the band, and fell by 0.4 to 1.5 eV (30% of r²SCAN's gap or more), so the small cell can hold forms that a film wouldn't. They were all three neutral ones whose filled level lay within 0.3 eV of the conduction edge, three of 13 from there to 0.7, and seven of nine at +1 within 0.6, but none of 13 deeper forms. With electrons kept at the defect, 39 levels moved by 0.05 eV (root mean square; 4% of that gap), and 81 formation energies by 0.06, but 20 others, in which more than five atoms move over 0.5 Å, by 0.18 (15%). At the same structures, 16 r²SCAN levels differed in VASP by 0.04 eV, and 40 formation energies by 0.07 (root mean squares; 3 and 5% of the gap). From each method's conduction edge, 29 levels lay on average 0.57 eV higher in r²SCAN than in the RPA with G₀W₀'s edge, and 0.40 higher in HSE06 (19 and 14% of G₀W₀'s gap). DD-PBE0's and HISS's differed from the RPA's by 2 and 5% of it (root mean squares), though their gaps are 17% wider. Those tests were made before the hydroxyl was searched at −1. With about twice the starts its energy stayed within 0.05 eV at 17 of 24 sites, fell at six, by up to 0.3 eV (about 25% of r²SCAN's gap), and rose at one, by 0.4. A site then also starts from the whole cell's other minima, which lowered about one in eight, by a median of 0.3 eV and up to 1.2. Others may be missed by as much. In cells eight times as large, 20 forms with two electrons trapped beside one H were relaxed again too. Five of the nine whose filled level lay over r²SCAN's conduction edge or within 0.3 eV of it gave them to the band, but none of 11 deeper ones. With their electrons kept, their levels moved by 0.05 eV (root mean square; 3% of r²SCAN's gap). With the hydroxyl, 13 r²SCAN levels differed in VASP by 0.02 eV (2% of the gap), and 11 lay on average 0.57 eV over the RPA's, HSE06's 0.36 over, DD-PBE0's 0.04 under and HISS's 0.06 over (19, 12, 1 and 2% of G₀W₀'s gap). The correction for images puts its whole charge at the H, which by a model of two point charges lowers its level by about 0.02 eV.", "lab_check": "We found no measured thermodynamic level or formation energy of this defect in an amorphous film, so those and their trends with composition are unchecked. r²SCAN and HSE06 make H a shallow donor in crystalline ZnO, In₂O₃ and β-Ga₂O₃, as H or muonium is observed to be, while DD-PBE0 and HISS put its (+1/−1) level 0.3 eV under β-Ga₂O₃'s conduction edge. In dense amorphous InGaZnO₄ each method makes the lowest H⁺ stabler than the lowest H⁻ up to the conduction edge, in all eight cells, and in HSE06 no neutral atom was stable at any of 58 sites, as measured carriers and muons imply. A hydroxyl beside two trapped electrons, which was searched after that check, is stabler than the cell's lowest H⁺ at the edge in one of them in DD-PBE0 and HISS, and in none in r²SCAN or HSE06. With no bar set, H⁻'s filled level there (at the 50 or so sites where it stood out from the valence band) was on average 27% shallower in HSE06 than a measured state that grows with H but may be OH's, and 3 to 6% deeper in HISS and DD-PBE0. Five of hydrogen's harmonic wavenumbers in crystalline ZnO and In₂O₃ were 5.3% from measured ones in r²SCAN (root mean square, with the stretches' anharmonicity taken out), which just misses our bar of 5%. HSE06's gap of amorphous InGaZnO₄ is 21% under measured ones, and DD-PBE0's and HISS's are 8 to 9% over.", "cell": {"atoms": "In12 Ga12 Zn48 O84", "side_Å": 12.51, "film's_density_g/cm³": 5.7}, "site": "cell 6, site 108, an O that was chosen at random, apart from its cell's others", "cell's_gap_eV": {"r²SCAN": 1.17, "HSE06": 2.35, "DD-PBE0": 3.26, "HISS": 3.24, "HSE06, relaxed": 2.42}, "calculated_static_permittivity_in_the_correction": 12.2, "charges": [{"charge": "+1", "starting_structures": "50, of which 6 went to another place or bonding", "hydrogen_is": "a hydroxyl", "hydrogen": [{"nearest_O_Å": 0.992, "next_O_Å": 1.84, "between_those_O_Å": 2.82, "nearest_O's_metals": "Zn at 1.99 Å (4 O), Ga at 2.01 Å (4 O), Zn at 2.25 Å (4 O)", "Bader_charge_e": 0.61}], "from_the_chosen_site_Å": 2.69, "film's_change": {"furthest_move": "Zn by 0.96 Å", "move_over_0.5_Å": "2 Zn, 1 Ga and 1 O", "bonds_broken": "1 Ga–O and 2 Zn–O", "bonds_made": "1 Ga–O and 2 Zn–O"}, "atoms_within_3.5_Å_xyz": "H 0.00 0.00 0.00; O 0.07 -0.99 -0.02; O -0.49 1.77 -0.11; Zn -0.66 -1.43 -1.82; Ga 1.36 -1.33 1.49; Zn -1.46 -1.47 1.55; O -2.40 0.14 1.28; In -2.45 1.12 -0.53; O 2.43 0.14 1.29; O 0.04 -1.08 2.74; O -2.15 -0.22 -2.03; Ga 0.17 2.94 -1.42; Zn -0.95 2.77 1.54; Zn 1.91 1.74 2.19; Zn 1.69 0.54 -3.00", "H's_wavenumbers_cm⁻¹": [3231, 1208, 915], "formation_energy_eV": {"r²SCAN": -0.84, "HSE06": -0.65, "DD-PBE0": -0.28, "HISS": -0.34, "HSE06, relaxed": -0.63}, "of_which_the_images'_correction_in_r²SCAN_eV": 0.1, "to_add_for_a_free_energy_eV": {"for its H, against 0.05 bar of H₂": {"100 °C": 0.45}}}, {"charge": "0", "searched_without": "any start from the hydroxyl beside trapped electrons, which with one electron may be a form too, and the lowest", "starting_structures": "2, of which 1 gave electrons to the conduction band", "hydrogen_is": "H on metal", "hydrogen": [{"nearest_O_Å": 2.361, "its_metals": "Zn at 1.77 Å (4 O), Zn at 2.02 Å (4 O), In at 2.41 Å (5 O)", "Bader_charge_e": -0.28}], "from_the_chosen_site_Å": 1.46, "film's_change": {"furthest_move": "O by 1.22 Å", "move_over_0.5_Å": "1 O and 4 Zn", "bonds_broken": "3 Zn–O", "bonds_made": "2 Zn–O"}, "formation_energy_eV": {"r²SCAN": 1.97, "HSE06": 2.33, "DD-PBE0": 2.37, "HISS": 2.53}}, {"charge": "−1", "searched_as": "H⁻ on metal", "starting_structures": "45, of which 10 went to another place or bonding and 3 gave electrons to the conduction band", "hydrogen_is": "H on metal", "hydrogen": [{"nearest_O_Å": 2.521, "its_metals": "Zn at 1.86 Å (4 O), In at 1.91 Å (5 O), Zn at 2.17 Å (4 O)", "Bader_charge_e": -0.47}], "from_the_chosen_site_Å": 1.56, "film's_change": {"furthest_move": "O by 1.25 Å", "move_over_0.5_Å": "1 O and 4 Zn", "bonds_broken": "3 Zn–O", "bonds_made": "2 Zn–O"}, "atoms_within_3.5_Å_xyz": "H 0.00 0.00 0.00; Zn -1.50 -1.09 -0.06; In 1.20 -0.63 1.34; Zn 1.05 1.56 -1.07; O 2.33 0.91 0.31; Zn -1.17 1.98 1.05; O -0.51 -1.92 1.62; O -0.66 2.46 -0.74; O -0.86 -1.75 -1.83; O -2.64 0.49 -0.18; O -1.18 0.91 2.70; O 1.37 0.61 -2.75; Zn 0.69 -2.80 -1.31; O 2.20 -2.31 -0.08; In -0.41 -0.31 -3.24; Zn -2.25 1.81 -1.64", "H's_wavenumbers_cm⁻¹": [1274, 1025, 566], "highest_filled_Kohn–Sham_level_with_over_8%_on_H,_where_near_or_over_the_valence_edge_eV": {"r²SCAN": -0.93, "HSE06": -1.93, "DD-PBE0": -2.81, "HISS": -2.7, "HSE06, relaxed": -1.96}, "formation_energy_eV": {"r²SCAN": 1.04, "HSE06": 0.81, "DD-PBE0": 0.41, "HISS": 0.43, "HSE06, relaxed": 0.78}, "of_which_the_images'_correction_in_r²SCAN_eV": 0.13, "a_lower_form_one_hop_away": {"hop": "from H on metal to a hydroxyl", "barrier_in_r²SCAN_eV": 1.36, "formation_energy_eV": {"r²SCAN": 0.92, "HSE06": 0.54, "DD-PBE0": 0.14, "HISS": 0.12, "HSE06, relaxed": 0.5}}, "to_add_for_a_free_energy_eV": {"for its H, against 0.05 bar of H₂": {"100 °C": 0.29}}}, {"charge": "−1", "searched_as": "a hydroxyl beside two trapped electrons", "starting_structures": "102, of which 18 went to another place or bonding, 33 gave electrons to the conduction band and 6 trapped their charge elsewhere in the film", "hydrogen_is": "a hydroxyl", "hydrogen": [{"nearest_O_Å": 0.987, "next_O_Å": 1.9, "between_those_O_Å": 2.86, "nearest_O's_metals": "Ga at 1.92 Å (4 O), Zn at 2.11 Å (5 O), Zn at 2.19 Å (4 O)", "Bader_charge_e": 0.62}], "trapped_electrons": {"of_the_highest_filled_level": "In with 2 O has 30% (and gains 0.95 e), Zn with 4 O has 5% (and gains 0.08 e)", "closest_of_those_metals": "In–Zn at 2.86 Å, against 3.28 in the perfect film"}, "from_the_chosen_site_Å": 2.7, "film's_change": {"furthest_move": "In by 1.43 Å", "move_over_0.5_Å": "1 In and 1 O", "bonds_broken": "1 In–O", "bonds_made": "1 In–O and 1 Zn–O"}, "atoms_within_3.5_Å_xyz": "H 0.00 0.00 0.00; O 0.18 0.96 0.18; O -0.02 -1.90 0.11; Ga 0.33 2.13 -1.34; Zn 1.72 0.90 1.72; Zn -1.06 1.72 1.70; O -1.79 -0.26 2.11; O -1.86 -0.75 -1.94; Zn -0.62 -2.22 -1.68; Ga 1.38 -2.23 1.25; O 2.53 -0.79 1.25; Zn -1.40 -2.16 1.51; O 0.68 1.29 -2.92; In -3.17 -0.78 -0.26; O 0.35 1.24 3.08; Zn 1.75 -0.37 -2.89; O 0.30 -2.10 2.77", "H's_wavenumbers_cm⁻¹": [3315, 1050, 876], "trapped_electrons'_Kohn–Sham_level_eV": {"r²SCAN": -0.14, "HSE06": -0.7, "DD-PBE0": -1.5, "HISS": -1.13, "HSE06, relaxed": -0.78}, "formation_energy_eV": {"r²SCAN": 0.6, "HSE06": 0.44, "DD-PBE0": 0.09, "HISS": 0.41, "HSE06, relaxed": 0.4}, "of_which_the_images'_correction_in_r²SCAN_eV": 0.09, "to_add_for_a_free_energy_eV": {"for its H, against 0.05 bar of H₂": {"100 °C": 0.44}}, "relaxed_at_+1,_in_r²SCAN_at_the_lower_cutoff": {"over_the_form_given_at_+1_eV": 0.24, "film's_furthest_atom_from_its_first_place_Å": 1.04}}], "level_(+1/−1)_from_the_conduction_edge_eV": {"r²SCAN": 0.72, "HSE06": 0.54, "DD-PBE0": 0.18, "HISS": 0.37, "HSE06, relaxed": 0.51}, "that_level_with_each_form_at_−1_eV": {"searched as H⁻ on metal": {"r²SCAN": 0.94, "HSE06": 0.73, "DD-PBE0": 0.34, "HISS": 0.38, "HSE06, relaxed": 0.7}, "searched as a hydroxyl beside two trapped electrons": {"r²SCAN": 0.72, "HSE06": 0.54, "DD-PBE0": 0.18, "HISS": 0.37, "HSE06, relaxed": 0.51}}, "that_level_with_the_lower_forms_one_hop_away_eV": {"r²SCAN": 0.72, "HSE06": 0.54, "DD-PBE0": 0.18, "HISS": 0.23, "HSE06, relaxed": 0.51}, "stable_charge_at_the_conduction_edge,_before_any_hop": {"r²SCAN": "+1", "HSE06": "+1", "DD-PBE0": "+1", "HISS": "+1", "HSE06, relaxed": "+1"}, "those_methods_agree_on_it": true, "notes": ["At charge +1, the film doesn't go back once the defect is undone, but in r²SCAN stays 0.07 eV over where it began.", "At charge 0, in relaxed HSE06, the electrons lie in the conduction band, so there is no value.", "At charge 0, the program warns of gap_may_close in relaxed HSE06.", "At charge 0, relaxing in HSE06 led to another structure, with a move of 1.4 Å, so that has no value.", "In the first form at −1, the film doesn't go back once the defect is undone, but in r²SCAN stays 0.23 eV over where it began.", "In the second form at −1, in r²SCAN, the highest filled level lies over the conduction edge or within 0.3 eV of it, so in a larger cell the band may take its electrons."], "note_on_the_runs": "A run of rough relaxations has up to four, with the time of all and the steps of the longest.", "run_times": ["rough r²SCAN relaxations of a search, in our DFT code, 29 runs (156 to 157 atoms): 65 to 512 s each on 8 vCPUs (AMD EPYC, Intel Xeon).", "relaxations with a learned potential, and not DFT, 2 runs (157 atoms): 6 to 9 s each on one shared H100.", "r²SCAN relaxation and single point, in our DFT code, 6 runs (156 to 157 atoms): 203 to 387 s each on 8 vCPUs (AMD EPYC, Intel Xeon).", "single points in HSE06, DD-PBE0, HISS, with the search for lower states, in our DFT code, 4 runs (156 to 157 atoms): 35 to 107 s each on one H200.", "HSE06 relaxation and single point, in our DFT code, 4 runs (156 to 157 atoms): 22 to 76 s each on one H200.", "r²SCAN force constants by finite differences, in our DFT code, 3 runs (157 atoms): 231 to 470 s each on 8 vCPUs (AMD EPYC, Intel Xeon).", "the molecule H₂ in each method, in our DFT code (2 atoms): 51 s on one H200.", "rough r²SCAN relaxations of a search, in our DFT code, 29 runs (156 to 157 atoms): 109 to 1,951 s each on 4 vCPUs (AMD EPYC, Intel Xeon).", "single points in HSE06, DD-PBE0, HISS, with the search for lower states, in our DFT code (157 atoms): 44 s on one H100.", "HSE06 relaxation and single point, in our DFT code (157 atoms): 28 s on one H100.", "r²SCAN relaxation and single point, in our DFT code (156 atoms): 14 s on one H200.", "single points in r²SCAN, HSE06, DD-PBE0, HISS, with the search for lower states, in our DFT code (156 atoms): 92 s on one H200.", "single points in HSE06, with the search for lower states, in our DFT code (156 atoms): 33 s on one H200."]}